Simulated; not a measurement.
{"series": "A molecule breaks one of a surface atom's bonds (the proton's relay: none; the surface: α-cristobalite SiO₂(101) with 4.9 single silanols per nm²; the site: 1; the bond: to *O (a back bond); the atom's end groups: F₂; the atom's bonds to the solid: 2; the earlier steps: 1 × HF; the reacting element: Ge)", "what_changes": "the etchant", "about": "These values are gathered from the members' own records, and the series may have further members that aren't given here. A pair of members is compared in the methods that have both. The methods disagree on it if two put it in opposite orders, each by more than any stated margin, and it's otherwise too close to tell if one is within that margin. Signs are counted likewise. A percentage is null where the mean size is within the margin. Agreement between methods doesn't show that they're right.", "quantities": [{"quantity": "the barrier from the lowest earlier minimum on the surface to the saddle, in eV", "methods_and_checks": ["Plane-wave PAW DFT on slabs in VASP 6.6.1, with no zero-point terms. A learned potential proposed the structures, r²SCAN+rVV10 converged them, and any other method is a single point on those. Where 17 saddles from the same search were set against experiments, mostly for small molecules on silicon and metals, r²SCAN+rVV10's energy from the gas was off by 0.38 eV on average (70% of their mean size), and too low in 16. Against seven measured activation energies of eliminations from silanes, halodisilanes and germanes in the gas, r²SCAN+rVV10 with zero-point terms was off by 0.18 eV on average (8%), and missed our mark on the changes between like reactions (0.28 eV off, or about 100% of their mean size). On those molecules ωB97M-V (7%) and CCSD(T) (5%) met our marks. The highest step of one atom's removal didn't predict the measured activation energies of eight whole etches of Si and SiO₂, and missed our mark. Three of those, all by halogens or their atoms, had a stage for which no path to a stable product was found, and the other five were off by 0.8 eV on average (about 80%). These checks, and any counts of repeated searches, are from calculations in our DFT code, another code. The quickest 26 of 28 steps that were searched afresh in both codes had the same sort of outcome, though in one a search found only a part of the path. Their r²SCAN+rVV10 barriers and other energies differed by a mean 0.018 eV (under 2%), and by at most 0.05 eV but for two reaction energies (0.13 and 0.28 eV), whose searches probably found different products. The other 2 weren't compared. RPBE has no dispersion term, so can put a state that dispersion binds, as it does a large adsorbed molecule, far too high. The methods' agreement is therefore also counted without it. A value “on a cluster” is a hybrid's on the slab, corrected to the named method on a cluster that is cut from it, and so isn't independent of that hybrid's."], "members": [{"member": "HCl", "r²SCAN+rVV10": 0.9, "CCSD(T) on a cluster": 1.28, "HSE06-D3(BJ)": 1.09, "rev-vdW-DF2": 0.93, "RPBE": 1.31, "ωB97M-V on a cluster": 1.15}, {"member": "HF", "r²SCAN+rVV10": 0.81, "HSE06-D3(BJ)": 0.97, "rev-vdW-DF2": 0.85, "RPBE": 1.0, "ωB97M-V on a cluster": 0.95}, {"member": "H₂O", "r²SCAN+rVV10": 0.66, "CCSD(T) on a cluster": 0.76, "HSE06-D3(BJ)": 0.67, "rev-vdW-DF2": 0.6, "RPBE": 0.59, "ωB97M-V on a cluster": 0.75}], "agreement": {"margin": 0.03, "all methods but CCSD(T) on a cluster and RPBE and ωB97M-V on a cluster": {"on_each_member's_sign": {"agree": 3, "disagree": 0}, "on_each_pair's_order": {"agree": 3, "disagree": 0}}, "all methods": {"on_each_member's_sign": {"agree": 3, "disagree": 0}, "on_each_pair's_order": {"agree": 3, "disagree": 0}}, "HSE06-D3(BJ) against r²SCAN+rVV10": {"on_each_member's_sign": {"agree": 3, "disagree": 0}, "on_each_pair's_order": {"agree": 3, "disagree": 0}, "mean_difference": 0.12, "mean_absolute_difference_as_percent_of_the_mean_size": 15.2, "mean_absolute_difference_in_changes_between_members_as_percent_of_their_mean_size": 75.0}, "rev-vdW-DF2 against r²SCAN+rVV10": {"on_each_member's_sign": {"agree": 3, "disagree": 0}, "on_each_pair's_order": {"agree": 3, "disagree": 0}, "mean_difference": 0.00333, "mean_absolute_difference_as_percent_of_the_mean_size": 5.5, "mean_absolute_difference_in_changes_between_members_as_percent_of_their_mean_size": 41.7}, "RPBE against r²SCAN+rVV10": {"on_each_member's_sign": {"agree": 3, "disagree": 0}, "on_each_pair's_order": {"agree": 3, "disagree": 0}, "mean_difference": 0.177, "mean_absolute_difference_as_percent_of_the_mean_size": 28.3, "mean_absolute_difference_in_changes_between_members_as_percent_of_their_mean_size": 200.0}, "ωB97M-V on a cluster against r²SCAN+rVV10": {"on_each_member's_sign": {"agree": 3, "disagree": 0}, "on_each_pair's_order": {"agree": 3, "disagree": 0}, "mean_difference": 0.16, "mean_absolute_difference_as_percent_of_the_mean_size": 20.3, "mean_absolute_difference_in_changes_between_members_as_percent_of_their_mean_size": 66.7}, "CCSD(T) on a cluster against r²SCAN+rVV10": {"on_each_member's_sign": {"agree": 2, "disagree": 0}, "on_each_pair's_order": {"agree": 1, "disagree": 0}, "mean_difference": 0.24, "mean_absolute_difference_as_percent_of_the_mean_size": 30.8, "mean_absolute_difference_in_changes_between_members_as_percent_of_their_mean_size": 116.7}}}, {"quantity": "the largest rise on the whole way from the reactants to the products, any desorption included, in eV", "methods_and_checks": ["Plane-wave PAW DFT on slabs in VASP 6.6.1, with no zero-point terms. A learned potential proposed the structures, r²SCAN+rVV10 converged them, and any other method is a single point on those. Where 17 saddles from the same search were set against experiments, mostly for small molecules on silicon and metals, r²SCAN+rVV10's energy from the gas was off by 0.38 eV on average (70% of their mean size), and too low in 16. Against seven measured activation energies of eliminations from silanes, halodisilanes and germanes in the gas, r²SCAN+rVV10 with zero-point terms was off by 0.18 eV on average (8%), and missed our mark on the changes between like reactions (0.28 eV off, or about 100% of their mean size). On those molecules ωB97M-V (7%) and CCSD(T) (5%) met our marks. The highest step of one atom's removal didn't predict the measured activation energies of eight whole etches of Si and SiO₂, and missed our mark. Three of those, all by halogens or their atoms, had a stage for which no path to a stable product was found, and the other five were off by 0.8 eV on average (about 80%). These checks, and any counts of repeated searches, are from calculations in our DFT code, another code. The quickest 26 of 28 steps that were searched afresh in both codes had the same sort of outcome, though in one a search found only a part of the path. Their r²SCAN+rVV10 barriers and other energies differed by a mean 0.018 eV (under 2%), and by at most 0.05 eV but for two reaction energies (0.13 and 0.28 eV), whose searches probably found different products. The other 2 weren't compared. RPBE has no dispersion term, so can put a state that dispersion binds, as it does a large adsorbed molecule, far too high. The methods' agreement is therefore also counted without it. A value “on a cluster” is a hybrid's on the slab, corrected to the named method on a cluster that is cut from it, and so isn't independent of that hybrid's."], "members": [{"member": "HCl", "r²SCAN+rVV10": 0.9, "CCSD(T) on a cluster": 1.28, "HSE06-D3(BJ)": 1.09, "rev-vdW-DF2": 0.93, "RPBE": 1.31, "ωB97M-V on a cluster": 1.15}, {"member": "HF", "r²SCAN+rVV10": 0.81, "HSE06-D3(BJ)": 0.97, "rev-vdW-DF2": 0.85, "RPBE": 1.0, "ωB97M-V on a cluster": 0.95}, {"member": "H₂O", "r²SCAN+rVV10": 0.66, "CCSD(T) on a cluster": 0.76, "HSE06-D3(BJ)": 0.67, "rev-vdW-DF2": 0.6, "RPBE": 0.7, "ωB97M-V on a cluster": 0.75}], "agreement": {"margin": 0.03, "all methods but CCSD(T) on a cluster and RPBE and ωB97M-V on a cluster": {"on_each_member's_sign": {"agree": 3, "disagree": 0}, "on_each_pair's_order": {"agree": 3, "disagree": 0}}, "all methods": {"on_each_member's_sign": {"agree": 3, "disagree": 0}, "on_each_pair's_order": {"agree": 3, "disagree": 0}}, "HSE06-D3(BJ) against r²SCAN+rVV10": {"on_each_member's_sign": {"agree": 3, "disagree": 0}, "on_each_pair's_order": {"agree": 3, "disagree": 0}, "mean_difference": 0.12, "mean_absolute_difference_as_percent_of_the_mean_size": 15.2, "mean_absolute_difference_in_changes_between_members_as_percent_of_their_mean_size": 75.0}, "rev-vdW-DF2 against r²SCAN+rVV10": {"on_each_member's_sign": {"agree": 3, "disagree": 0}, "on_each_pair's_order": {"agree": 3, "disagree": 0}, "mean_difference": 0.00333, "mean_absolute_difference_as_percent_of_the_mean_size": 5.5, "mean_absolute_difference_in_changes_between_members_as_percent_of_their_mean_size": 41.7}, "RPBE against r²SCAN+rVV10": {"on_each_member's_sign": {"agree": 3, "disagree": 0}, "on_each_pair's_order": {"agree": 3, "disagree": 0}, "mean_difference": 0.213, "mean_absolute_difference_as_percent_of_the_mean_size": 27.0, "mean_absolute_difference_in_changes_between_members_as_percent_of_their_mean_size": 154.2}, "ωB97M-V on a cluster against r²SCAN+rVV10": {"on_each_member's_sign": {"agree": 3, "disagree": 0}, "on_each_pair's_order": {"agree": 3, "disagree": 0}, "mean_difference": 0.16, "mean_absolute_difference_as_percent_of_the_mean_size": 20.3, "mean_absolute_difference_in_changes_between_members_as_percent_of_their_mean_size": 66.7}, "CCSD(T) on a cluster against r²SCAN+rVV10": {"on_each_member's_sign": {"agree": 2, "disagree": 0}, "on_each_pair's_order": {"agree": 1, "disagree": 0}, "mean_difference": 0.24, "mean_absolute_difference_as_percent_of_the_mean_size": 30.8, "mean_absolute_difference_in_changes_between_members_as_percent_of_their_mean_size": 116.7}}}, {"quantity": "the saddle's energy from the gas, in eV", "methods_and_checks": ["Plane-wave PAW DFT on slabs in VASP 6.6.1, with no zero-point terms. A learned potential proposed the structures, r²SCAN+rVV10 converged them, and any other method is a single point on those. Where 17 saddles from the same search were set against experiments, mostly for small molecules on silicon and metals, r²SCAN+rVV10's energy from the gas was off by 0.38 eV on average (70% of their mean size), and too low in 16. Against seven measured activation energies of eliminations from silanes, halodisilanes and germanes in the gas, r²SCAN+rVV10 with zero-point terms was off by 0.18 eV on average (8%), and missed our mark on the changes between like reactions (0.28 eV off, or about 100% of their mean size). On those molecules ωB97M-V (7%) and CCSD(T) (5%) met our marks. The highest step of one atom's removal didn't predict the measured activation energies of eight whole etches of Si and SiO₂, and missed our mark. Three of those, all by halogens or their atoms, had a stage for which no path to a stable product was found, and the other five were off by 0.8 eV on average (about 80%). These checks, and any counts of repeated searches, are from calculations in our DFT code, another code. The quickest 26 of 28 steps that were searched afresh in both codes had the same sort of outcome, though in one a search found only a part of the path. Their r²SCAN+rVV10 barriers and other energies differed by a mean 0.018 eV (under 2%), and by at most 0.05 eV but for two reaction energies (0.13 and 0.28 eV), whose searches probably found different products. The other 2 weren't compared. RPBE has no dispersion term, so can put a state that dispersion binds, as it does a large adsorbed molecule, far too high. The methods' agreement is therefore also counted without it. A value “on a cluster” is a hybrid's on the slab, corrected to the named method on a cluster that is cut from it, and so isn't independent of that hybrid's."], "members": [{"member": "HCl", "r²SCAN+rVV10": 0.46, "CCSD(T) on a cluster": 0.92, "HSE06-D3(BJ)": 0.68, "rev-vdW-DF2": 0.54, "RPBE": 1.22, "ωB97M-V on a cluster": 0.77}, {"member": "HF", "r²SCAN+rVV10": 0.11, "HSE06-D3(BJ)": 0.35, "rev-vdW-DF2": 0.22, "RPBE": 0.69, "ωB97M-V on a cluster": 0.35}, {"member": "H₂O", "r²SCAN+rVV10": 0.0, "CCSD(T) on a cluster": 0.41, "HSE06-D3(BJ)": 0.23, "rev-vdW-DF2": 0.11, "RPBE": 0.7, "ωB97M-V on a cluster": 0.28}], "agreement": {"margin": 0.03, "all methods but CCSD(T) on a cluster and RPBE and ωB97M-V on a cluster": {"on_each_member's_sign": {"agree": 2, "disagree": 0, "too_close_to_tell": 1}, "on_each_pair's_order": {"agree": 3, "disagree": 0}}, "all methods": {"on_each_member's_sign": {"agree": 2, "disagree": 0, "too_close_to_tell": 1}, "on_each_pair's_order": {"agree": 2, "disagree": 0, "too_close_to_tell": 1}}, "HSE06-D3(BJ) against r²SCAN+rVV10": {"on_each_member's_sign": {"agree": 2, "disagree": 0, "too_close_to_tell": 1}, "on_each_pair's_order": {"agree": 3, "disagree": 0}, "mean_difference": 0.23, "mean_absolute_difference_as_percent_of_the_mean_size": 121.1, "mean_absolute_difference_in_changes_between_members_as_percent_of_their_mean_size": 4.3}, "rev-vdW-DF2 against r²SCAN+rVV10": {"on_each_member's_sign": {"agree": 2, "disagree": 0, "too_close_to_tell": 1}, "on_each_pair's_order": {"agree": 3, "disagree": 0}, "mean_difference": 0.1, "mean_absolute_difference_as_percent_of_the_mean_size": 52.6, "mean_absolute_difference_in_changes_between_members_as_percent_of_their_mean_size": 6.5}, "RPBE against r²SCAN+rVV10": {"on_each_member's_sign": {"agree": 2, "disagree": 0, "too_close_to_tell": 1}, "on_each_pair's_order": {"agree": 2, "disagree": 0, "too_close_to_tell": 1}, "mean_difference": 0.68, "mean_absolute_difference_as_percent_of_the_mean_size": 357.9, "mean_absolute_difference_in_changes_between_members_as_percent_of_their_mean_size": 39.1}, "ωB97M-V on a cluster against r²SCAN+rVV10": {"on_each_member's_sign": {"agree": 2, "disagree": 0, "too_close_to_tell": 1}, "on_each_pair's_order": {"agree": 3, "disagree": 0}, "mean_difference": 0.277, "mean_absolute_difference_as_percent_of_the_mean_size": 145.6, "mean_absolute_difference_in_changes_between_members_as_percent_of_their_mean_size": 15.2}, "CCSD(T) on a cluster against r²SCAN+rVV10": {"on_each_member's_sign": {"agree": 1, "disagree": 0, "too_close_to_tell": 1}, "on_each_pair's_order": {"agree": 1, "disagree": 0}, "mean_difference": 0.435, "mean_absolute_difference_as_percent_of_the_mean_size": 189.1, "mean_absolute_difference_in_changes_between_members_as_percent_of_their_mean_size": 10.9}}}, {"quantity": "the adsorption energy, in eV", "methods_and_checks": ["Plane-wave PAW DFT on slabs in VASP 6.6.1, with no zero-point terms. A learned potential proposed the structures, r²SCAN+rVV10 converged them, and any other method is a single point on those. Where 17 saddles from the same search were set against experiments, mostly for small molecules on silicon and metals, r²SCAN+rVV10's energy from the gas was off by 0.38 eV on average (70% of their mean size), and too low in 16. Against seven measured activation energies of eliminations from silanes, halodisilanes and germanes in the gas, r²SCAN+rVV10 with zero-point terms was off by 0.18 eV on average (8%), and missed our mark on the changes between like reactions (0.28 eV off, or about 100% of their mean size). On those molecules ωB97M-V (7%) and CCSD(T) (5%) met our marks. The highest step of one atom's removal didn't predict the measured activation energies of eight whole etches of Si and SiO₂, and missed our mark. Three of those, all by halogens or their atoms, had a stage for which no path to a stable product was found, and the other five were off by 0.8 eV on average (about 80%). These checks, and any counts of repeated searches, are from calculations in our DFT code, another code. The quickest 26 of 28 steps that were searched afresh in both codes had the same sort of outcome, though in one a search found only a part of the path. Their r²SCAN+rVV10 barriers and other energies differed by a mean 0.018 eV (under 2%), and by at most 0.05 eV but for two reaction energies (0.13 and 0.28 eV), whose searches probably found different products. The other 2 weren't compared. RPBE has no dispersion term, so can put a state that dispersion binds, as it does a large adsorbed molecule, far too high. The methods' agreement is therefore also counted without it. A value “on a cluster” is a hybrid's on the slab, corrected to the named method on a cluster that is cut from it, and so isn't independent of that hybrid's."], "members": [{"member": "HCl", "r²SCAN+rVV10": -0.44, "CCSD(T) on a cluster": -0.36, "HSE06-D3(BJ)": -0.41, "rev-vdW-DF2": -0.39, "RPBE": -0.08, "ωB97M-V on a cluster": -0.38}, {"member": "HF", "r²SCAN+rVV10": -0.71, "HSE06-D3(BJ)": -0.61, "rev-vdW-DF2": -0.63, "RPBE": -0.32, "ωB97M-V on a cluster": -0.6}, {"member": "H₂O", "r²SCAN+rVV10": -0.66, "CCSD(T) on a cluster": -0.36, "HSE06-D3(BJ)": -0.44, "rev-vdW-DF2": -0.5, "RPBE": 0.12, "ωB97M-V on a cluster": -0.47}], "agreement": {"margin": 0.03, "all methods but CCSD(T) on a cluster and RPBE and ωB97M-V on a cluster": {"on_each_member's_sign": {"agree": 3, "disagree": 0}, "on_each_pair's_order": {"agree": 2, "disagree": 0, "too_close_to_tell": 1}}, "all methods": {"on_each_member's_sign": {"agree": 2, "disagree": 1}, "on_each_pair's_order": {"agree": 2, "disagree": 1}}, "HSE06-D3(BJ) against r²SCAN+rVV10": {"on_each_member's_sign": {"agree": 3, "disagree": 0}, "on_each_pair's_order": {"agree": 2, "disagree": 0, "too_close_to_tell": 1}, "mean_difference": 0.117, "mean_absolute_difference_as_percent_of_the_mean_size": 19.3, "mean_absolute_difference_in_changes_between_members_as_percent_of_their_mean_size": 70.4}, "rev-vdW-DF2 against r²SCAN+rVV10": {"on_each_member's_sign": {"agree": 3, "disagree": 0}, "on_each_pair's_order": {"agree": 3, "disagree": 0}, "mean_difference": 0.0967, "mean_absolute_difference_as_percent_of_the_mean_size": 16.0, "mean_absolute_difference_in_changes_between_members_as_percent_of_their_mean_size": 40.7}, "RPBE against r²SCAN+rVV10": {"on_each_member's_sign": {"agree": 2, "disagree": 1}, "on_each_pair's_order": {"agree": 2, "disagree": 1}, "mean_difference": 0.51, "mean_absolute_difference_as_percent_of_the_mean_size": 84.5, "mean_absolute_difference_in_changes_between_members_as_percent_of_their_mean_size": 155.6}, "ωB97M-V on a cluster against r²SCAN+rVV10": {"on_each_member's_sign": {"agree": 3, "disagree": 0}, "on_each_pair's_order": {"agree": 3, "disagree": 0}, "mean_difference": 0.12, "mean_absolute_difference_as_percent_of_the_mean_size": 19.9, "mean_absolute_difference_in_changes_between_members_as_percent_of_their_mean_size": 48.1}, "CCSD(T) on a cluster against r²SCAN+rVV10": {"on_each_member's_sign": {"agree": 2, "disagree": 0}, "on_each_pair's_order": {"agree": 0, "disagree": 0, "too_close_to_tell": 1}, "mean_difference": 0.19, "mean_absolute_difference_as_percent_of_the_mean_size": 34.5, "mean_absolute_difference_in_changes_between_members_as_percent_of_their_mean_size": 100.0}}}, {"quantity": "the reaction energy, in eV", "methods_and_checks": ["Plane-wave PAW DFT on slabs in VASP 6.6.1, with no zero-point terms. A learned potential proposed the structures, r²SCAN+rVV10 converged them, and any other method is a single point on those. Where 17 saddles from the same search were set against experiments, mostly for small molecules on silicon and metals, r²SCAN+rVV10's energy from the gas was off by 0.38 eV on average (70% of their mean size), and too low in 16. Against seven measured activation energies of eliminations from silanes, halodisilanes and germanes in the gas, r²SCAN+rVV10 with zero-point terms was off by 0.18 eV on average (8%), and missed our mark on the changes between like reactions (0.28 eV off, or about 100% of their mean size). On those molecules ωB97M-V (7%) and CCSD(T) (5%) met our marks. The highest step of one atom's removal didn't predict the measured activation energies of eight whole etches of Si and SiO₂, and missed our mark. Three of those, all by halogens or their atoms, had a stage for which no path to a stable product was found, and the other five were off by 0.8 eV on average (about 80%). These checks, and any counts of repeated searches, are from calculations in our DFT code, another code. The quickest 26 of 28 steps that were searched afresh in both codes had the same sort of outcome, though in one a search found only a part of the path. Their r²SCAN+rVV10 barriers and other energies differed by a mean 0.018 eV (under 2%), and by at most 0.05 eV but for two reaction energies (0.13 and 0.28 eV), whose searches probably found different products. The other 2 weren't compared. RPBE has no dispersion term, so can put a state that dispersion binds, as it does a large adsorbed molecule, far too high. The methods' agreement is therefore also counted without it. A value “on a cluster” is a hybrid's on the slab, corrected to the named method on a cluster that is cut from it, and so isn't independent of that hybrid's."], "members": [{"member": "HCl", "r²SCAN+rVV10": -0.48, "CCSD(T) on a cluster": -0.34, "HSE06-D3(BJ)": -0.46, "rev-vdW-DF2": -0.49, "RPBE": -0.39, "ωB97M-V on a cluster": -0.37}, {"member": "HF", "r²SCAN+rVV10": -0.38, "HSE06-D3(BJ)": -0.21, "rev-vdW-DF2": -0.27, "RPBE": 0.09, "ωB97M-V on a cluster": -0.22}, {"member": "H₂O", "note": "It's to the lowest product found, which is at another bond or site than the path. The path's own is -0.18 eV in r²SCAN+rVV10.", "r²SCAN+rVV10": -0.37, "HSE06-D3(BJ)": -0.29, "rev-vdW-DF2": -0.35, "RPBE": -0.11}], "agreement": {"margin": 0.03, "all methods but CCSD(T) on a cluster and RPBE and ωB97M-V on a cluster": {"on_each_member's_sign": {"agree": 3, "disagree": 0}, "on_each_pair's_order": {"agree": 2, "disagree": 0, "too_close_to_tell": 1}}, "all methods": {"on_each_member's_sign": {"agree": 2, "disagree": 1}, "on_each_pair's_order": {"agree": 2, "disagree": 0, "too_close_to_tell": 1}}, "HSE06-D3(BJ) against r²SCAN+rVV10": {"on_each_member's_sign": {"agree": 3, "disagree": 0}, "on_each_pair's_order": {"agree": 2, "disagree": 0, "too_close_to_tell": 1}, "mean_difference": 0.09, "mean_absolute_difference_as_percent_of_the_mean_size": 22.0, "mean_absolute_difference_in_changes_between_members_as_percent_of_their_mean_size": 136.4}, "rev-vdW-DF2 against r²SCAN+rVV10": {"on_each_member's_sign": {"agree": 3, "disagree": 0}, "on_each_pair's_order": {"agree": 2, "disagree": 0, "too_close_to_tell": 1}, "mean_difference": 0.04, "mean_absolute_difference_as_percent_of_the_mean_size": 11.4, "mean_absolute_difference_in_changes_between_members_as_percent_of_their_mean_size": 109.1}, "RPBE against r²SCAN+rVV10": {"on_each_member's_sign": {"agree": 2, "disagree": 1}, "on_each_pair's_order": {"agree": 2, "disagree": 0, "too_close_to_tell": 1}, "mean_difference": 0.273, "mean_absolute_difference_as_percent_of_the_mean_size": 66.7, "mean_absolute_difference_in_changes_between_members_as_percent_of_their_mean_size": 345.5}, "ωB97M-V on a cluster against r²SCAN+rVV10": {"on_each_member's_sign": {"agree": 2, "disagree": 0}, "on_each_pair's_order": {"agree": 1, "disagree": 0}, "mean_difference": 0.135, "mean_absolute_difference_as_percent_of_the_mean_size": 31.4, "mean_absolute_difference_in_changes_between_members_as_percent_of_their_mean_size": 50.0}}}]}